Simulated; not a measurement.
{"formula": "Cu2ZnSiTe2S2", "space_group": "C2", "property": "doping limits", "method": {"name": "r²SCAN supercells of the charged native defects, at one k-point, corrected for their size, and set against HSE06's band edges", "program": "VASP 6.6.1, with our DFT code for the band edges and the permittivity, and pydefect 0.10.1 for the correction", "known_error": "Where two crystals' limits differed by 0.75 eV or more, the one with the lower value had reached the higher measured carrier density in 26 of 26 p-type pairs, mostly against three oxides, and 36 of 47 n-type ones, and in wide gaps the limits can be too hopeful by 0.7 eV or more."}, "notes": ["A limit is the Fermi level at which the first of these native defects costs nothing, and says nothing of whether a dopant dissolves or is shallow.", "The remaining notes are on the crystal's structure and ground state.", "r²SCAN puts Cu's and Ag's filled d levels too high, so such a compound's gap is typically 0.6 to 1.1 eV too narrow, and can close."], "structure": {"cell": {"a": 12.405, "b": 5.602, "c": 5.575, "beta": 115.35}, "sites": [["Cu", "4c", 0.2496, 0, 0.3062], ["Zn", "2a", 0, 0.4745, 0], ["Si", "2b", 0, 0.0402, 0.5], ["Te", "4c", 0.1335, 0.7689, 0.871], ["S", "4c", 0.1192, 0.245, 0.383]], "relaxed_in": "r²SCAN", "starting_structure": "a calculated one from the Open Quantum Materials Database"}, "values": {"host_band_gap_eV": 1.78, "p_type_limit_above_valence_band_eV": 0.11, "n_type_limit_below_conduction_band_eV": 1.12, "growth_for_these_limits": "the only one that competing phases leave"}, "ground_state": {"method": "r²SCAN", "program": "our DFT code", "energy_above_hull_meV_per_atom": 54, "magnetic_order": "none"}, "notes_on_the_results": {"notes": ["The limits are from vacancies of Cu, Zn, Si, Te and S; the vacancy of a whole SiTe₂S₂ ion; interstitial Cu, Zn, Si, Te and S; the antisites S on Cu, S on Zn, S on Si, Te on Cu, Te on Zn, Te on Si, Cu on S, Cu on Te, Zn on S, Zn on Te, Zn on Cu, Si on Cu, Si on Zn, Cu on Zn, Cu on Si, Zn on Si, Si on S and Si on Te. Net charges are in brackets, with any spin. With its electrons paired, each is taken at its usual charges, or, if it has none, at growing charges of both signs, up to one that is too great for it, and beyond 4 only as far as its ions' full charges lead. Unpaired electrons are tried where one of those states has a level for them. A listed state needn't be the defect's stable one anywhere in the gap, and at a high charge may include carriers that the host traps beside it. No molecular ion was calculated as an interstitial. The supercell has 48 atoms, and its images lie 10.5 Å apart. There, at one mean-value k-point, away from Γ, VASP relaxed 113 defect structures with PBEsol, and then, with r²SCAN, each defect's best at each charge that it held. A relaxation stops, often at its first step in the second functional, once it is predicted to gain under 4 meV more in the first or 8 meV in the second, and that gain is counted. One that runs out of steps may have up to 50 meV left. The size correction (after Kumagai and Oba) uses a static permittivity of 10.8 to 11.4 by axis.", "Aligned by the mean electrostatic potential, HSE06's valence-band top lies 0.55 eV below r²SCAN's, and its conduction-band bottom 0.12 eV above r²SCAN's, whose gap is 1.11 eV with the supercell's settings. These values leave out spin–orbit coupling, which narrows the ground state's gap by 0.07 eV. The chemical potentials are bounded by the crystal's competing phases, calculated in our DFT code with r²SCAN at 0 K. Any lower form of its own formula is ignored. These energies put the crystal 54 meV per atom above its competing phases of other formulas, so it is taken as level with them, which narrows the chemical potentials' range or fixes them. No growth is in equilibrium with so unstable a crystal. Its own atoms' chemical potentials are on average 0.05 eV higher than those that are used, and one element's may be many times that, which could shift a limit either way.", "p-type limit: 0.11 eV, counted from the valence-band top into the gap. With the Fermi level there, Zn on Cu (+) costs nothing. By HSE06's edges that is too near the edge to tell whether p-type doping is hindered. This is with chemical potentials, counted from the elements at 0 K, of −0.06 eV for Cu, −0.95 eV for Zn, −0.18 eV for Si, −0.18 eV for Te and −1.05 eV for S, in equilibrium with solid Cu₄Si from our own calculations, solid SiS₂ from the Materials Project, solid ZnTe from the Materials Project, solid Cu₃SiTe₄ from Alexandria and solid Cu₂ZnSiS₄ from the Materials Project. The limit depends on how stable solid Cu₄Si and solid Cu₃SiTe₄ really are, for which only a predicted structure was used.", "In that growth, with the Fermi level at the valence-band top, the formation energies, in the order in which the donors would pin it, are −0.11 eV for Zn on Cu (+), 0.64 eV for Si on Zn (2+), 1.26 eV for Si on Cu (3+), 1.43 eV for Si on Cu (2+, spin 1/2), 0.75 eV for interstitial Cu (+), 1.62 eV for interstitial Zn (2+), 1.63 eV for the Te vacancy (2+), 3.66 eV for the SiTe₂S₂ vacancy (4+), 3.04 eV for Te on Cu (3+), 2.28 eV for interstitial Si (2+), 2.42 eV for Te on Cu (2+, spin 1/2), 1.28 eV for Si on Zn (+, spin 1/2), 2.57 eV for the S vacancy (2+), 2.75 eV for Te on Zn (2+), 2.90 eV for Te on Si (2+), 2.91 eV for Zn on S (2+), 1.54 eV for Cu on S (+), 4.81 eV for the SiTe₂S₂ vacancy (3+, spin 1/2), 3.23 eV for Zn on Te (2+), 1.78 eV for Te on Zn (+, spin 1/2), 1.82 eV for Cu on Te (+), 2.07 eV for Te on Cu (+), 2.18 eV for the Te vacancy (+, spin 1/2), 2.37 eV for interstitial Zn (+, spin 1/2), 2.45 eV for Te on Si (+, spin 1/2), 2.75 eV for Zn on S (+, spin 1/2), 2.80 eV for Zn on Te (+, spin 1/2), 2.87 eV for interstitial Si (+, spin 1/2) and 3.64 eV for S on Cu (+). Where a defect costs more at a greater charge, by these energies it never takes that charge with the Fermi level in the gap. Zn on Cu (+) has 2 S at 2.36 Å and 2 Te at 2.59 Å, where Cu had 2 S at 2.30 Å and 2 Te at 2.57 Å.", "n-type limit: 1.12 eV, counted from the conduction-band bottom into the gap. With the Fermi level there, Cu on Zn (−) costs nothing. This is in the same growth. The limit depends on how stable solid Cu₄Si and solid Cu₃SiTe₄ really are, for which only a predicted structure was used.", "In that growth, with the Fermi level at the conduction-band bottom, the formation energies, in the order in which the acceptors would pin it, are −1.12 eV for Cu on Zn (−), −0.93 eV for the Cu vacancy (−), −1.43 eV for the Zn vacancy (2−), −1.10 eV for Zn on Si (2−), −0.66 eV for Cu on Si (2−, spin 1/2), −0.77 eV for Cu on Si (3−), −0.03 eV for the Zn vacancy (−, spin 1/2), 0.31 eV for the Si vacancy (3−, spin 1/2), 0.43 eV for the Si vacancy (4−), 0.21 eV for Zn on Si (−, spin 1/2), 0.78 eV for the S vacancy (2−), 0.85 eV for Si on Te (2−), 1.02 eV for Si on S (2−), 1.16 eV for the Te vacancy (2−), 1.84 eV for Cu on S (3−), 1.85 eV for Cu on Te (3−), 3.05 eV for Zn on Te (4−), 2.38 eV for Zn on Te (3−, spin 1/2), 1.70 eV for Cu on Te (2−, spin 1/2), 1.99 eV for interstitial S (2−), 2.03 eV for Cu on S (2−, spin 1/2), 1.04 eV for Si on S (−, spin 1/2), 1.11 eV for Si on Te (−, spin 1/2), 2.23 eV for Zn on Te (2−), 2.51 eV for Zn on S (2−), 1.48 eV for Cu on Te (−), 1.48 eV for Cu on S (−), 1.85 eV for the S vacancy (−, spin 1/2), 3.94 eV for interstitial Te (2−), 2.10 eV for the Te vacancy (−, spin 1/2), 2.14 eV for interstitial S (−, spin 1/2), 2.40 eV for Zn on Te (−, spin 1/2), 2.53 eV for Zn on S (−, spin 1/2) and 4.18 eV for interstitial Te (−, spin 1/2). Where a defect costs more at a greater charge, by these energies it never takes that charge with the Fermi level in the gap. For a lower form of interstitial Te (2−) and Zn on S (4−) there is only a rough estimate from PBEsol, by which each would pin the Fermi level later. Cu on Zn (−) has 2 S at 2.30 Å and 2 Te at 2.61 Å, where Zn had 2 S at 2.39 Å and 2 Te at 2.65 Å.", "The S vacancy (+), interstitial Si (4+), interstitial Si (3+), S on Cu (3+), S on Cu (2+), S on Zn (4+), S on Zn (2+), S on Zn (3+), S on Zn (+), S on Si (2+), S on Si (+), Te on Zn (4+), Te on Zn (3+), Cu on S (3+), Cu on S (2+), Cu on Te (3+), Cu on Te (2+), Zn on S (4+), Zn on S (3+), Zn on Te (4+) and Zn on Te (3+) are left out, since each doesn't hold that charge here, and takes electrons from the valence band or from distant atoms. Whether a defect holds a charge was tested only in PBEsol or r²SCAN, so a state that is left out might be held with the Fermi level between r²SCAN's band edge and HSE06's. The p-type limit lies beyond r²SCAN's own band edge, so such a state could pin the Fermi level sooner. A hole or an electron in a wide orbital that is made of a band's own states is taken to move with that band's edge from r²SCAN to HSE06. The formation energies above include that change, which is 1.11 eV for the S vacancy (2+), 0.12 eV for the SiTe₂S₂ vacancy (3+, spin 1/2), 1.11 eV for S on Cu (+), 1.11 eV for Te on Cu (3+), 0.55 eV for Te on Cu (2+, spin 1/2), 1.11 eV for Te on Zn (2+), 1.11 eV for Te on Si (2+), 0.55 eV for Te on Si (+, spin 1/2), 1.11 eV for Zn on S (2+), 0.55 eV for Zn on S (+, spin 1/2), 1.11 eV for Zn on Te (2+), 0.55 eV for Zn on Te (+, spin 1/2), 0.55 eV for the S vacancy (−, spin 1/2), 0.55 eV for the Te vacancy (−, spin 1/2), 0.55 eV for the Zn vacancy (−, spin 1/2), 0.12 eV for Cu on S (2−, spin 1/2) and 0.55 eV for Zn on Si (−, spin 1/2)."]}, "run_times": {"this_property": ["Our DFT code, r²SCAN single point (8 atoms, 48 k-points): 9 s on 4 vCPUs (Intel Xeon 6975P-C).", "Our DFT code, HSE06 single point with band energies (8 atoms, 100 k-points, bands at 3 k-points): 2.0 min on 16 vCPUs (AMD EPYC).", "Our DFT code, r²SCAN single point with band energies (8 atoms, 135 k-points, bands at 4 k-points): 13 s on 4 vCPUs (AMD EPYC).", "Our DFT code, r²SCAN DFPT Γ-point phonons, permittivity and Born charges with their ground state (8 atoms, 128 k-points, further k-points of its own for the field's response): 2.9 min on 4 vCPUs (AMD EPYC 9R45).", "pydefect, finite-size charge corrections, 177 runs: 2 to 4 s each on 4 vCPUs, summing to 7.5 min.", "Its runs, timed or not, include those on the perfect crystal, and any on an element, but not those behind its hull of competing phases."]}}